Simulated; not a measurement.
{"formula": "SrZrO3", "space_group": "P4/mbm", "property": "band gap", "method": {"name": "HSE06, without phonons or spin–orbit coupling, but for the values that name the coupling", "program": "dft"}, "structure": {"cell": {"a": 5.775, "c": 4.185}, "sites": [["Sr", "2c", 0, 0.5, 0.5], ["Zr", "2a", 0, 0, 0], ["O", "2b", 0, 0, 0.5], ["O", "4g", 0.1941, 0.6941, 0]], "relaxed_in": "r²SCAN", "starting_structure": "a calculated one from the Materials Project"}, "values": {"band_gap_eV": 4.82, "gap_type": "indirect", "valence_top_at": "Z", "conduction_bottom_at": "Γ", "least_direct_gap_eV": 5.06, "least_direct_gap_at": "Γ", "band_gap_with_spin_orbit_eV": 4.79}, "ground_state": {"method": "r²SCAN", "program": "dft", "energy_above_hull_meV_per_atom": 17, "band_gap_eV": 3.84, "magnetic_order": "none"}, "notes_on_the_results": {"notes": ["The gap with spin–orbit coupling is HSE06's, less the 0.03 eV that the coupling takes from the gap in r²SCAN on this structure.", "The remaining notes are on the crystal's structure and ground state.", "The crystal lies 17 meV per atom above another structure of this formula, a measured one (COD 1528398) in space group Pnma."], "on_the_method": {"known_error": "In our tests on crystals other than halides to which it gave 4 to 6 eV, HSE06 missed 14 measured band gaps by 0.4 eV on average, nearly always too narrow, and 28 edges of absorption by as much, either way."}}, "run_times": {"this_property": ["HSE06 single point with band energies (10 atoms, 54 k-points, bands at 6 k-points): 15 s on 16 vCPUs (AMD EPYC).", "r²SCAN+SOC single point with band energies (10 atoms, 72 k-points, with a search for the band edges over many further k-points): 9 s on 16 vCPUs (AMD EPYC).", "Together these used 6.4 vCPU-minutes.", "Of these, the runs added for a study of the band edges with spin–orbit coupling (methods run: r²SCAN+SOC) used 2.4 vCPU-minutes.", "A calculation may also rest on runs that weren't added for it."]}}